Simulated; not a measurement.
{"formula": "AlV2O4", "space_group": "I4_1/amd", "property": "core-level shift in X-ray photoemission", "of": {"line": "Al 2p", "reference": "aluminium, in space group 225"}, "method": {"name": "r²SCAN without a U or spin–orbit coupling, with a core electron lifted to the Fermi level on one atom in a supercell of 56 atoms, and the valence electrons relaxed (ΔSCF). Our own script subtracts the reference crystal's result", "program": "VASP 6.6.1", "known_error": "Our only tests on magnets were ten lines of Fe, Co, Ni, NiO, Co₃Sn₂S₂, CuBi₂O₄ and VN (to which r²SCAN gives moments), of which divalent Cu's lay 1.5 eV below the measured one, and the others from 0.7 below to 0.4 above, while in ionic oxides without moments most lines were about 1 eV too high."}, "notes": ["Where Al is bonded to oxygen or fluorine, as here, its line is less sure than usual. In our tests on oxides, a second code's shifts differed from VASP's by 0.3 to 0.5 eV.", "A positive shift is a higher binding energy than the reference's. The initial-state part is from the level's depth in the ground state, and the screening part is positive where the hole is screened less well than in the reference. Satellites, vibrations and surfaces are left out.", "The level's depth is from the crystal's own cell, and the screening part from two runs of the supercell with the same settings, with the hole and without. There the hole's atom is a species of its own, and the others may have softer PAW files.", "The reference was calculated at its measured structure.", "The remaining notes are on the crystal's structure and ground state.", "r²SCAN+U can choose the wrong magnetic order, or give one to a crystal that really has none."], "caution": "Some of these results are doubtful; see the notes after them.", "values": {"binding_energy_from_the_fermi_level_eV": 74.09, "binding_energy_shift_eV": 1.39, "initial_state_part_eV": -0.22, "screening_part_eV": 1.61, "counted_from": "the Fermi level", "reference_counted_from": "the Fermi level"}, "structure": {"origin_choice": 2, "cell": {"a": 5.807, "c": 8.381}, "sites": [["Al", "4a", 0, 0.75, 0.125], ["V", "8d", 0, 0, 0.5], ["O", "16h", 0, -0.0014, 0.2494]], "relaxed_in": "r²SCAN+U (U = 1 eV on V)", "starting_structure": "a calculated one from the Materials Project"}, "ground_state": {"method": "r²SCAN+U", "program": "our DFT code", "energy_above_hull_meV_per_atom": 0, "magnetic_order": "antiferromagnetic"}, "notes_on_the_results": {"notes": ["The spins were started in the crystal's antiferromagnetic order, but without its U. The reference, aluminium, is calculated with no moments allowed, so any shift includes what the moments themselves do.", "A magnetic oxide or halide that has no gap here may be a false metal, whose orbitals can rearrange throughout the supercell once the hole lowers the symmetry, and so make the hole too cheap. A cell of 14 atoms gives the same cost within 0.1 eV, which shows no sign of such a rearrangement. It doesn't tell whether the real crystal has a gap.", "The remaining notes are on the crystal's structure and ground state.", "The crystal comes out as a metal with its U, which suits insulators: a U favours moments, and an order of charges or orbitals that would open a gap can be missed."]}, "run_times": {"this_property": ["VASP, r²SCAN ground state with its core levels, 2 runs: 12 s (1 atom, 23×23×23 k-mesh) and 5.9 min (14 atoms, 600 k-points, spin-polarised) on 16 vCPUs (AMD EPYC).", "VASP, r²SCAN ΔSCF core-level binding energy from a ground state and a core-hole run, 3 runs: from 77 s (27 atoms, 4×4×4 k-mesh) to 16 min (56 atoms, 54 k-points, spin-polarised) on 16 vCPUs (AMD EPYC), summing to 19 min.", "Together these used 6.7 vCPU-hours.", "Its runs, timed or not, include those on its reference."]}}